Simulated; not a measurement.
{"formula": "C10H5F5Fe", "space_group": "P2_1/m", "property": "refractive index and optical absorption", "method": {"name": "r²SCAN+rVV10 by independent particles, moved to HSE06's gap, without excitons, local fields, phonons or spin–orbit coupling", "program": "dft"}, "notes": ["The onsets rest on HSE06's gap, which is too narrow in such crystals, and leave out excitons, which lower a real edge and so take back much of that error, or reverse it. In our two tests, that gap lay 0.3 and 0.4 eV above the measured edge of absorption.", "Coordinates of k are in the reciprocal axes of the conventional cell.", "The remaining notes are on the crystal's structure and ground state.", "In a crystal of molecules, the gap in r²SCAN+rVV10 was typically 35 to 45% narrower than by G₀W₀ in our tests."], "caution": "Some of these results are doubtful; see the notes after them.", "structure": {"cell": {"a": 6.564, "b": 9.902, "c": 7.163, "beta": 112.49}, "sites": [["Fe", "2e", 0.0109, 0.25, 0.272], ["C", "2e", 0.1744, 0.25, 0.0883], ["C", "2e", 0.6844, 0.25, 0.0889], ["C", "4f", 0.1768, 0.6779, 0.5788], ["C", "4f", 0.2276, 0.1335, 0.2149], ["C", "4f", 0.2628, 0.6334, 0.784], ["C", "4f", 0.314, 0.1783, 0.4193], ["H", "2e", 0.622, 0.25, 0.9258], ["H", "4f", 0.1174, 0.6142, 0.4466], ["H", "4f", 0.279, 0.5298, 0.834], ["F", "2e", 0.1032, 0.25, 0.8869], ["F", "4f", 0.2116, 0.0054, 0.1533], ["F", "4f", 0.3944, 0.1011, 0.5838]], "relaxed_in": "r²SCAN+rVV10", "starting_structure": "a measured one from the Crystallography Open Database"}, "values": {"refractive_index_at_long_wavelengths": 1.72, "electronic_permittivity": 2.96, "refractive_index_at_589_nm": 1.75, "refractive_index_at_589_nm_by_polarisation": {"perpendicular to the ab plane": 1.68, "along b": 1.69, "along a": 1.86}, "birefringence_at_long_wavelengths": 0.151, "birefringence_at_589_nm": 0.181, "abbe_number": 37, "onset_of_direct_absorption_at_1_per_μm_eV": 5.87, "onset_above_band_gap_eV": 0.97, "onset_of_direct_absorption_at_10_per_μm_eV": 6.04, "direct_absorption_at_589_nm_per_μm": 0, "efficiency_of_an_ideal_solar_cell_0.5_μm_thick_by_direct_absorption_percent": 0.0}, "ground_state": {"method": "r²SCAN+rVV10", "program": "dft", "energy_above_hull_meV_per_atom": 483, "magnetic_order": "none"}, "notes_on_the_results": {"notes": ["The shift to HSE06's gap, of 1.69 eV, is probably set by d or f levels. It would then be false for the other transitions, and this spectrum far from the real one.", "Every transition is moved up by 1.69 eV, which makes the least direct gap 4.93 eV, as in HSE06. The band gap in HSE06 is 4.90 eV, and without phonons nothing is absorbed between the two.", "The transition across r²SCAN+rVV10's least direct gap, at a point near k = (0.5, 0.3, 0), is forbidden or nearly so: its Kane energy 2|p|²/m is under 0.01 eV. The first transition at that point whose mean Kane energy is 1 eV or more lies 1.14 eV higher.", "Direct absorption that is under 1 per μm, but can still matter in a thick piece, begins at the least direct gap of 4.93 eV.", "Some polarisation reaches 1 per μm at 5.83 eV, and at 6.20 eV all of them do, a spread of 0.37 eV. The first polarisation lies at 11° from a and the last perpendicular to the ab plane, 79° apart. In between, the strongest absorption falls back to 1.1 per μm, at 5.98 eV.", "Up to 12 eV, the mean ε₂, smoothed by 0.1 eV, has 6 peaks, of which the lowest in energy and the most prominent are 5.4 at 6.2 eV, 2.1 at 7.9 eV, 5.5 at 9.0 eV and 8.0 at 9.5 eV.", "If this gap lies between the filled and the empty d levels of Fe, HSE06 may overstate it, since in pyrite it sets such levels over 1 eV farther apart than GW does (Zhang and Jiang, 2021, Front. Chem. 9, 747972). The onsets would then be too high, and the index too low.", "The remaining notes are on the crystal's structure and ground state.", "Its volume ends 5% smaller than in the measured structure from which it began. The calculation leaves out thermal and zero-point expansion."], "on_the_method": {"known_error": "In our test on pyrite, in which so large a shift was set by d levels, this method put the edge of absorption over 1 eV too high."}}, "run_times": {"this_property": ["HSE06 single point with band energies (42 atoms, 12 k-points, bands at 8 k-points): 30 s on 16 vCPUs (Intel Xeon).", "r²SCAN+rVV10 single point with independent-particle optics (42 atoms, 48 k-points, 24-point k-mesh for the optics, 210 bands, k·p interpolation between the k-points): 40 s on 16 vCPUs (AMD EPYC).", "r²SCAN+rVV10 single point with independent-particle optics (42 atoms, 48 k-points, 1 k-point for the optics, 70 empty bands): 28 s on 16 vCPUs (AMD EPYC).", "Together these used 26 vCPU-minutes."]}}